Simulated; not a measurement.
{"formula": "Ba2Co(BO3)2", "space_group": "C2/m", "property": "electric field gradients and quadrupole couplings", "method": {"name": "r²SCAN+U (U = 2.3 eV on Co)", "program": "dft", "known_error": "In our tests on 74 crystals, none a known magnet or with a U, 83 quadrupole couplings lay typically 10% from the measured ones, but small ones can be far off, and in four salts with nearly degenerate d orbitals Fe's Mössbauer splittings were mostly 1.6 to 3 times too large."}, "notes": ["The gradients are for atoms at rest. Vzz is the tensor's principal value of largest size. A coupling is the size of eQVzz/h, for the isotope's tabulated quadrupole moment Q (Stone, IAEA, INDC(NDS)-0833, 2021). A site's number counts its element's sites in the structure's order.", "The gradients are those of the magnetic state, whose order, uneven filling of the orbitals or slight distortion can give a site a gradient or an asymmetry that the structure's symmetry forbids. Where it makes a site's atoms differ, the largest is given. An NQR line leaves out the hyperfine field of that order, which would split it.", "The remaining notes are on the crystal's structure and ground state.", "In our tests on oxides, the gap in r²SCAN with a U missed measured ones by 0.5 eV on average, and was about as often too wide as too narrow.", "r²SCAN+U can choose the wrong magnetic order, or give one to a crystal that really has none."], "caution": "Some of these results are doubtful; see the notes after them.", "values": {"sites": {"Ba1": {"Vzz_1e21_V_per_m2": 18.5, "asymmetry": 0.17, "isotope": "137Ba", "quadrupole_coupling_size_MHz": 106, "highest_NQR_line_MHz": 53.1}, "Ba2": {"Vzz_1e21_V_per_m2": 9.91, "asymmetry": 0.03, "isotope": "137Ba", "quadrupole_coupling_size_MHz": 56.5, "highest_NQR_line_MHz": 28.3}, "Co": {"Vzz_1e21_V_per_m2": 8.79, "asymmetry": 0.82, "isotope": "59Co", "quadrupole_coupling_size_MHz": 89.3, "highest_NQR_line_MHz": 17.8}, "B1": {"Vzz_1e21_V_per_m2": 2.58, "asymmetry": 0.02, "Vzz_axis": "at 90° to its shortest bond (to O)", "isotope": "11B", "quadrupole_coupling_size_MHz": 2.53, "highest_NQR_line_MHz": 1.27}, "B2": {"Vzz_1e21_V_per_m2": 2.59, "asymmetry": 0.14, "Vzz_axis": "at 89° to its shortest bond (to O)", "isotope": "11B", "quadrupole_coupling_size_MHz": 2.54, "highest_NQR_line_MHz": 1.28}, "O1": {"Vzz_1e21_V_per_m2": 6.44, "asymmetry": 0.97, "isotope": "17O", "quadrupole_coupling_size_MHz": 3.99, "highest_NQR_line_MHz": 1.06}, "O2": {"Vzz_1e21_V_per_m2": -6.36, "asymmetry": 0.64, "isotope": "17O", "quadrupole_coupling_size_MHz": 3.94, "highest_NQR_line_MHz": 1.11}, "O3": {"Vzz_1e21_V_per_m2": -5.98, "asymmetry": 0.93, "isotope": "17O", "quadrupole_coupling_size_MHz": 3.7, "highest_NQR_line_MHz": 0.991}, "O4": {"Vzz_1e21_V_per_m2": 3.77, "asymmetry": 0.75, "isotope": "17O", "quadrupole_coupling_size_MHz": 2.33, "highest_NQR_line_MHz": 0.643}}}, "structure": {"cell": {"a": 12.06, "b": 5.311, "c": 10.425, "beta": 118.07}, "sites": [["Ba", "4i", 0.0907, 0, 0.4031], ["Ba", "4i", 0.329, 0, 0.8512], ["Co", "4i", 0.3872, 0, 0.2014], ["B", "4i", 0.0914, 0, 0.9343], ["B", "4i", 0.3628, 0, 0.4255], ["O", "4i", 0.2047, 0, 0.0577], ["O", "4i", 0.3511, 0, 0.55], ["O", "8j", 0.034, 0.2263, 0.8705], ["O", "8j", 0.1334, 0.2793, 0.644]], "relaxed_in": "r²SCAN+U (U = 2.3 eV on Co)", "starting_structure": "a calculated one from the Open Quantum Materials Database"}, "ground_state": {"method": "r²SCAN+U", "program": "dft", "energy_above_hull_meV_per_atom": 0, "magnetic_order": "antiferromagnetic"}, "notes_on_the_results": {"notes": ["By Löwdin's projections, B1's p orbital along the axis of Vzz holds 0.56 electrons, and the two across it 0.65 each on average; B2's p orbital along the axis of Vzz holds 0.57 electrons, and the two across it 0.66 each on average. These counts move charge from anions to cations, so they compare only between sites with like neighbours, and to about 0.03 electron. So small an imbalance says little about the gradient.", "Where the asymmetry is near 1, Vzz's sign and axis say little.", "The remaining notes are on the crystal's structure and ground state.", "The electrons with a U may settle in several states, and this is the lowest that a search found in this cell."]}, "run_times": {"this_property": ["r²SCAN+U single point with electric field gradients (44 atoms, 72 k-points, spin-polarised): 3.4 min on 16 vCPUs (AMD EPYC).", "r²SCAN+U single point (44 atoms, 72 k-points, spin-polarised): 3.6 min on 16 vCPUs (Intel Xeon).", "Together these used 1.9 vCPU-hours."]}}